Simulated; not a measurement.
{"formula": "BaMg11Au", "space_group": "C2/m", "property": "plasma frequency and Fermi velocity", "method": {"name": "r²SCAN", "program": "The DFT code and BoltzTraP2 26.3.1", "known_error": "In our tests on 28 metals, its plasma frequencies missed the measured ones by 13% in the median and were mostly too high, most of all in the magnets Fe and FeSn, at 1.7 and 2.6 times the measured."}, "notes": ["BoltzTraP2 interpolated the bands from 12157 irreducible k-points. The sums over the Fermi surface are at 300 K, without spin–orbit coupling. The plasma frequency is Drude's, unscreened. All electrons are taken to have one mean free path λ, which isn't calculated. Correlations that make electrons heavier are left out."], "values": {"plasma_frequency_eV": 4.12, "rms_fermi_velocity_1e5_m_per_s": 5.93, "resistivity_times_mean_free_path_1e-16_ohm_m2": 19.0, "lowest_plasma_frequency_eV": 3.79, "highest_plasma_frequency_eV": 4.64, "resistivity_times_mean_free_path_along_best_axis_1e-16_ohm_m2": 16.3, "resistivity_times_mean_free_path_along_worst_axis_1e-16_ohm_m2": 20.7}, "structure": {"cell": {"a": 5.762, "b": 14.752, "c": 7.838, "beta": 109.54}, "sites": [["Ba", "2a", 0, 0, 0], ["Mg", "2c", 0, 0, 0.5], ["Mg", "4e", 0.25, 0.25, 0], ["Mg", "8j", 0.0999, 0.3923, 0.2321], ["Mg", "8j", 0.1765, 0.1748, 0.361], ["Au", "2d", 0, 0.5, 0.5]], "relaxed_in": "r²SCAN", "starting_structure": "a calculated one from the Alexandria database"}, "ground_state": {"method": "r²SCAN", "program": "dft", "energy_above_hull_meV_per_atom": 31, "magnetic_order": "none"}, "notes_on_the_results": {"notes": ["The plasma frequency is 4.64 eV at 10° from a, 3.89 at 10° from the normal to the ab plane and 3.79 along b, with a root mean square of 4.12. On their own k-mesh, these sums have 0.45 states per eV and atom at the Fermi level.", "The resistivity times λ is 16.3 × 10⁻¹⁶ Ω m² at 10° from a and 20.7 across that direction, with a harmonic mean of 19.0."]}, "run_times": {"this_property": ["r²SCAN single point with band energies, 19 runs (13 atoms, 160 k-points): from 11 s (bands at 77 k-points) to 74 s (bands at 1,737 k-points) on 16 vCPUs (AMD EPYC), summing to 14 min.", "BoltzTraP2, band interpolation and Boltzmann transport, 4 runs (13 atoms): from 4 s (7 bands, 77 irreducible k-points) to 18 s (8 bands, 1,525 irreducible k-points) on 4 vCPUs (AMD EPYC), summing to 37 s.", "BoltzTraP2, band interpolation and Boltzmann transport, 2 runs (13 atoms, 8 bands): 69 s (4,365 irreducible k-points) and 7.1 min (12,157 irreducible k-points) on 32 vCPUs.", "Together these used 8.1 vCPU-hours."]}}